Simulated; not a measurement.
{"formula": "ZnB4O7", "space_group": "Cmcm", "property": "orbital make-up of the electronic states", "method": {"name": "r²SCAN, with Löwdin's projections of the states", "program": "our DFT code", "known_error": "In our tests on 61 crystals, our DFT code and VASP agreed within 0.05 eV on a centre and 1 point on a share nine times in ten, but another choice of orbitals often changes a share by 10 to 60% of itself, and typically moves a centre by 0.1 eV, or by 0.3 for an early metal's d and 0.7 for a metal's p."}, "notes": ["Our DFT code projects the states on free atoms' orbitals, made orthogonal by Löwdin's method, and our own script averages over energy, so counts and shares are approximate.", "A shell's centre is the mean energy of the middle 80% of its filled states, over all its element's atoms, and its marks are the means around their 10% and 90% points. Its count includes its share of the bonds, so a formally empty shell has one too.", "What a shell has below the lowest energy that is counted, as in the 2s bands of N, O and F, is left out, so its count can be short.", "In our tests against measurement (in arXiv:1505.05245 and arXiv:2007.11150), r²SCAN put the d states of Zn and Cd 1.6 to 3.2 eV too high.", "Energies are from the valence-band top, and states are counted down to −12 eV, or −17 for Zn 3d. A shell may have gaps between its marks, so its centre is a mean and needn't be a level. Weight in a distant band can pull a mark far out, and the centre too.", "The shares of the highest filled and the lowest empty state are means over any states that are degenerate with them. Those within 0.3 eV can differ, since a flatter band nearby can outweigh that state.", "The remaining notes are on the crystal's structure and ground state.", "A real form can lie above another if it is made at high pressure or temperature. DFT can also misrank two forms, as r²SCAN puts rutile above anatase, and hcp Co above bcc.", "The gap in r²SCAN is typically 20 to 30% too narrow, by our tests."], "caution": "Some of these results are doubtful; see the notes after them.", "values": {"filled_shells": {"Zn 3d": {"electrons_per_atom": 10.0, "centre_eV": -4.14, "lower_mark_eV": -5.4, "upper_mark_eV": -2.0}, "B 2p": {"electrons_per_atom": 1.1, "centre_eV": -6.28, "lower_mark_eV": -8.6, "upper_mark_eV": -3.2}, "O 2p": {"electrons_per_atom": 5.0, "centre_eV": -4.0, "lower_mark_eV": -8.3, "upper_mark_eV": -0.8}}, "shares_within_0.3_eV_of_the_valence_band_top_percent": {"O 2p": 95, "Zn 3d": 3, "B 2p": 1, "the rest": 1}, "shares_within_0.3_eV_of_the_conduction_band_bottom_percent": {"O 2p": 9, "B 2p": 3, "the rest": 88}, "shares_of_the_highest_filled_state_percent": {"O 2p": 96, "Zn 3d": 3, "the rest": 1}, "shares_of_the_lowest_empty_state_percent": {"O 2p": 7, "B 2p": 2, "the rest": 92}}, "structure": {"cell": {"a": 10.813, "b": 6.482, "c": 5.163}, "sites": [["Zn", "4c", 0, 0.2336, 0.25], ["B", "8e", 0.2976, 0, 0], ["B", "8g", 0.1174, 0.8079, 0.25], ["O", "4c", 0, 0.9218, 0.25], ["O", "8g", 0.2203, 0.9759, 0.25], ["O", "16h", 0.1279, 0.317, 0.5219]], "relaxed_in": "r²SCAN", "starting_structure": "a calculated one from the Materials Project"}, "ground_state": {"method": "r²SCAN", "program": "our DFT code", "energy_above_hull_meV_per_atom": 22, "magnetic_order": "none"}, "notes_on_the_results": {"notes": ["The rest of the states lies in shells that aren't named, such as most elements' outer s, or in no orbital, as between the atoms. At the conduction-band bottom it is so large that the named shells are a poor description. Most metals' empty p shells aren't projected on, so their neighbours' counts and shares take in part of that weight.", "The remaining notes are on the crystal's structure and ground state.", "The crystal lies 22 meV per atom above another structure of this formula, one from the Materials Project in space group Pbca."]}, "run_times": {"this_property": ["Our DFT code, r²SCAN single point with density of states (24 atoms, 5×5×5 k-mesh, 1,100-point k-mesh for the density of states): 28 s on 16 vCPUs (AMD EPYC)."]}}